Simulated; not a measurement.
{"formula": "C22H12N6NiS4", "space_group": "P-1", "property": "electric field gradients and quadrupole couplings", "method": {"name": "r²SCAN+rVV10", "program": "our DFT code", "known_error": "In our tests on 74 crystals, none a known magnet or with a U, 83 quadrupole couplings lay typically 10% from the measured ones, but small ones can be far off, and in four salts with nearly degenerate d orbitals Fe's Mössbauer splittings were mostly 1.6 to 3 times too large."}, "notes": ["The gradients are for atoms at rest. Vzz is the tensor's principal value of largest size. A coupling is the size of eQVzz/h, for the isotope's tabulated quadrupole moment Q (Stone, IAEA, INDC(NDS)-0833, 2021). A site's number counts its element's sites in the structure's order.", "The gradient at Ni is less sure than the known error says. In our repeats of gradients over 0.3 × 10²¹ V/m² that passed our other checks, our DFT code's and VASP's sizes differed by over a quarter at 17 of 48 sites of Ni and 12 of 44 of Ir, against 4% of all others.", "The gradients are those of the magnetic state, whose order, uneven filling of the orbitals or slight distortion can give a site a gradient or an asymmetry that the structure's symmetry forbids. Where it makes a site's atoms differ, the largest is given. An NQR line leaves out the hyperfine field of that order, which would split it.", "Our tests had no ²H, and no ¹⁴N in a molecule. Where water or a CH₃, NH₃ or NH₄ group turns, a measured coupling is an average, and can be far smaller.", "The remaining notes are on the crystal's structure and ground state.", "r²SCAN+rVV10 can choose the wrong magnetic order, or give one to a crystal that really has none."], "caution": "Some of these results are doubtful; see the notes after them.", "structure": {"cell": {"a": 7.261, "b": 8.066, "c": 10.028, "alpha": 71.97, "beta": 81.95, "gamma": 71.64}, "sites": [["Ni", "1a", 0, 0, 0], ["C", "2i", 0.0076, 0.7162, 0.4366], ["C", "2i", 0.1789, 0.2282, 0.6147], ["C", "2i", 0.1947, 0.2945, 0.7249], ["C", "2i", 0.3007, 0.4025, 0.1492], ["C", "2i", 0.3032, 0.7612, 0.8383], ["C", "2i", 0.3146, 0.0368, 0.4542], ["C", "2i", 0.3403, 0.1136, 0.5574], ["C", "2i", 0.4001, 0.4181, 0.2501], ["C", "2i", 0.4003, 0.6635, 0.7437], ["C", "2i", 0.4097, 0.7762, 0.9389], ["C", "2i", 0.4696, 0.9269, 0.3983], ["N", "2i", 0.1623, 0.6659, 0.4794], ["N", "2i", 0.2039, 0.3484, 0.8179], ["N", "2i", 0.3965, 0.3078, 0.0587], ["H", "2i", 0.1462, 0.4637, 0.1359], ["H", "2i", 0.1698, 0.0642, 0.4202], ["H", "2i", 0.32, 0.3059, -0.0202], ["H", "2i", 0.3232, 0.4945, 0.3226], ["H", "2i", 0.3202, 0.6518, 0.6653], ["H", "2i", 0.4463, 0.867, 0.3213], ["S", "2i", 0.0554, 0.864, 0.8396], ["S", "2i", 0.2976, 0.8927, 0.0584]], "relaxed_in": "r²SCAN+rVV10", "starting_structure": "a measured one from the Crystallography Open Database"}, "values": {"sites": {"Ni": {"Vzz_1e21_V_per_m2": -10.1, "asymmetry": 0.87, "isotope": "61Ni", "quadrupole_coupling_size_MHz": 39.5, "highest_NQR_line_MHz": 22.1}, "C1": {"Vzz_1e21_V_per_m2": -3.44, "asymmetry": 0.12}, "C2": {"Vzz_1e21_V_per_m2": 1.74, "asymmetry": 0.85}, "C3": {"Vzz_1e21_V_per_m2": -3.64, "asymmetry": 0.2}, "C4": {"Vzz_1e21_V_per_m2": -3.28, "asymmetry": 0.59}, "C5": {"Vzz_1e21_V_per_m2": -1.95, "asymmetry": 0.73}, "C6": {"Vzz_1e21_V_per_m2": 2.81, "asymmetry": 0.33}, "C7": {"Vzz_1e21_V_per_m2": 2.79, "asymmetry": 0.47}, "C8": {"Vzz_1e21_V_per_m2": 2.72, "asymmetry": 0.24}, "C9": {"Vzz_1e21_V_per_m2": 3.99, "asymmetry": 0.27}, "C10": {"Vzz_1e21_V_per_m2": -1.99, "asymmetry": 0.47}, "C11": {"Vzz_1e21_V_per_m2": 2.82, "asymmetry": 0.32}, "N1": {"Vzz_1e21_V_per_m2": -7.52, "asymmetry": 0.43, "Vzz_axis": "towards a neighbouring C", "isotope": "14N", "quadrupole_coupling_size_MHz": 3.72, "highest_NQR_line_MHz": 3.19}, "N2": {"Vzz_1e21_V_per_m2": -6.42, "asymmetry": 0.59, "Vzz_axis": "towards a neighbouring C", "isotope": "14N", "quadrupole_coupling_size_MHz": 3.17, "highest_NQR_line_MHz": 2.85}, "N3": {"Vzz_1e21_V_per_m2": 2.96, "asymmetry": 0.69, "Vzz_axis": "at 84° to the line to its nearest atom, an H", "isotope": "14N", "quadrupole_coupling_size_MHz": 1.46, "highest_NQR_line_MHz": 1.35}, "H1": {"Vzz_1e21_V_per_m2": 2.76, "asymmetry": 0.09, "isotope": "2H", "quadrupole_coupling_size_MHz": 0.191, "highest_NQR_line_MHz": 0.148}, "H2": {"Vzz_1e21_V_per_m2": 2.81, "asymmetry": 0.08, "isotope": "2H", "quadrupole_coupling_size_MHz": 0.194, "highest_NQR_line_MHz": 0.149}, "H3": {"Vzz_1e21_V_per_m2": 2.58, "asymmetry": 0.19, "isotope": "2H", "quadrupole_coupling_size_MHz": 0.178, "highest_NQR_line_MHz": 0.142}, "H4": {"Vzz_1e21_V_per_m2": 2.81, "asymmetry": 0.07, "isotope": "2H", "quadrupole_coupling_size_MHz": 0.194, "highest_NQR_line_MHz": 0.149}, "H5": {"Vzz_1e21_V_per_m2": 2.68, "asymmetry": 0.06, "isotope": "2H", "quadrupole_coupling_size_MHz": 0.185, "highest_NQR_line_MHz": 0.141}, "H6": {"Vzz_1e21_V_per_m2": 2.81, "asymmetry": 0.08, "isotope": "2H", "quadrupole_coupling_size_MHz": 0.194, "highest_NQR_line_MHz": 0.149}, "S1": {"Vzz_1e21_V_per_m2": 15.7, "asymmetry": 0.13, "isotope": "33S", "quadrupole_coupling_size_MHz": 26.3, "highest_NQR_line_MHz": 13.2}, "S2": {"Vzz_1e21_V_per_m2": 17.0, "asymmetry": 0.15, "isotope": "33S", "quadrupole_coupling_size_MHz": 28.6, "highest_NQR_line_MHz": 14.3}}}, "ground_state": {"method": "r²SCAN+rVV10", "program": "our DFT code", "energy_above_hull_meV_per_atom": 278, "magnetic_order": "antiferromagnetic"}, "notes_on_the_results": {"notes": ["By Löwdin's projections, N1's p orbital along the axis of Vzz holds 1.48 electrons, and the two across it 1.13 each on average; N2's p orbital along the axis of Vzz holds 1.46 electrons, and the two across it 1.16 each on average; N3's p orbital along the axis of Vzz holds 1.18 electrons, and the two across it 1.38 each on average. These counts move charge from anions to cations, so they compare only between sites with like neighbours, and to about 0.03 electron. In our tests such counts followed large changes of a gradient, but not always those of about 10%.", "Where the asymmetry is near 1, Vzz's sign and axis say little.", "The remaining notes are on the crystal's structure and ground state.", "Calculated moments can open a gap as narrow as this crystal's in one that is really a metal, as r²SCAN's do in TaSe₂, though a real gap may also be wider."]}, "run_times": {"this_property": ["Our DFT code, r²SCAN+rVV10 single point with electric field gradients (90 atoms, 96 k-points, spin-polarised): 17 min on 16 vCPUs (AMD EPYC).", "Our DFT code, r²SCAN+rVV10 single point (90 atoms, 96 k-points, spin-polarised): 26 min on 16 vCPUs (AMD EPYC).", "Together these used 12 vCPU-hours."]}}